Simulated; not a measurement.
{"formula": "BaB4Se7", "space_group": "Pmn2_1", "property": "electric field gradients and quadrupole couplings", "method": {"name": "r²SCAN", "program": "dft", "known_error": "In our tests on 74 crystals, 83 quadrupole couplings of various elements lay typically 10% from the measured ones, and within 25% four times in five, though small ones can be far off."}, "notes": ["The gradients are for atoms at rest. Vzz is the tensor's principal value of largest size. A coupling is the size of eQVzz/h, for the isotope's tabulated quadrupole moment Q (Stone, IAEA, INDC(NDS)-0833, 2021). A site's number counts its element's sites in the structure's order.", "The remaining notes are on the crystal's structure and ground state.", "The gap in r²SCAN is typically 20 to 30% too narrow, by our tests."], "caution": "Some of these results are doubtful; see the notes after them.", "structure": {"cell": {"a": 14.147, "b": 5.915, "c": 5.705}, "sites": [["Ba", "2a", 0, 0.1944, 0], ["B", "4b", 0.1241, 0.6718, 0.3965], ["B", "4b", 0.248, 0.1753, 0.4169], ["Se", "2a", 0, 0.8192, 0.5163], ["Se", "4b", 0.1251, 0.3377, 0.495], ["Se", "4b", 0.1255, 0.7111, 0.0368], ["Se", "4b", 0.2414, 0.84, 0.5375]], "relaxed_in": "r²SCAN", "starting_structure": "a calculated one from the Alexandria database"}, "values": {"sites": {"Ba": {"Vzz_1e21_V_per_m2": 2.01, "asymmetry": 0.18, "isotope": "137Ba", "quadrupole_coupling_size_MHz": 11.5, "highest_NQR_line_MHz": 5.77}, "B1": {"Vzz_1e21_V_per_m2": 0.4, "asymmetry": 0.36, "Vzz_axis": "towards a neighbouring Se", "isotope": "11B", "quadrupole_coupling_size_MHz": 0.394, "highest_NQR_line_MHz": 0.201}, "B2": {"Vzz_1e21_V_per_m2": 0.68, "asymmetry": 0.95, "Vzz_axis": "at 79° to its shortest bond (to Se)", "isotope": "11B", "quadrupole_coupling_size_MHz": 0.664, "highest_NQR_line_MHz": 0.378}, "Se1": {"Vzz_1e21_V_per_m2": -34.7, "asymmetry": 0.76}, "Se2": {"Vzz_1e21_V_per_m2": -29.7, "asymmetry": 0.87}, "Se3": {"Vzz_1e21_V_per_m2": -31.1, "asymmetry": 0.82}, "Se4": {"Vzz_1e21_V_per_m2": -29.6, "asymmetry": 0.1}}}, "ground_state": {"method": "r²SCAN", "program": "dft", "energy_above_hull_meV_per_atom": 21, "magnetic_order": "none"}, "notes_on_the_results": {"notes": ["By Löwdin's projections, B1's p orbital along the axis of Vzz holds 0.76 electrons, and the two across it 0.80 each on average; B2's p orbital along the axis of Vzz holds 0.74 electrons, and the two across it 0.81 each on average. These counts move charge from anions to cations, so they compare only between sites with like neighbours, and to about 0.03 electron. In our tests an imbalance of under 0.2 electron followed the gradient poorly.", "Where the asymmetry is near 1, Vzz's sign and axis say little."]}, "run_times": {"this_property": ["r²SCAN single point with electric field gradients (24 atoms, 80 k-points): 19 s on 16 vCPUs (AMD EPYC).", "r²SCAN single point (24 atoms, 80 k-points): 24 s on 16 vCPUs (AMD EPYC).", "Together these used 11 vCPU-minutes."]}}